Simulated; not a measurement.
{"material": "amorphous Ge₂₀Sb₁₁Te₆₉", "family": "selector and phase-change alloys", "design": {"base": "Te", "second": "Ge", "second_percent": 20, "third": "Sb", "third_percent": 11, "fourth": null, "fourth_percent": 0}, "nominal_atomic_percent": {"Ge": 20.0, "Sb": 11.0, "Te": 69.0}, "method": "One cell of this glass, which learned potentials quenched from the melt and DFT then relaxed. One cell's values scatter about the glass's. The melts were cooled under a load, which was chosen to bring six trial glasses near their measured densities. So fast a quench leaves more disorder than a real glass has, and the composition may really crystallise or unmix. VASP then calculated the cells in r²SCAN+rVV10 at one k-point, without spin. A cell counts as relaxed if no force is over 0.15 eV/Å. A learned potential proposes how the ions follow a strain or a field, and directions in which it slides are pinned. That can leave one cell's modulus a fifth too high. The moduli are Voigt's averages, an upper bound. Neighbours are counted within 0.4 Å of the sum of their covalent radii but not across four-membered rings, and their means are over the atoms. The mean bond length averages each kind of bond's median. The formation energy is from the elements' crystals and molecules, whose runs had their own cutoff and k-meshes, with no correction. The electrons' responses are plain r²SCAN's. The spectrum is of independent electrons on a finer mesh, with the empty bands raised by HSE06's shift. Tauc's line is fitted where α is 100,000 to 400,000 per cm. The index is at 1550 nm, from that spectrum alone. The index leaves out the defects' absorption, below the Tauc gap or under 0.25 eV in r²SCAN. A nearly gapless cell's index can be a fifth from the others'.", "check_against_measurements": {"summary": "Against measurements on chalcogenide films and glasses, this method's mean error, and its root-mean-square error in a change, were: density 3% low and 4% (32 cases, and 1 with no value); Young's modulus 14% low and 20% (32 cases); index 7% high and 11% (18 cases); dielectric constant κ 4% high and 24% (8 cases, and 2 with no value); Tauc gap 22% low and 29% (27 cases). Over amorphous materials of all sorts, they were 1% high and 2% for 50 bond lengths, and 1% high and 13% for 53 coordination numbers. Between like materials the Tauc gap did no better than predicting no change. There were too few cases to judge dielectric constant κ. No formation energy or thermal conductivity was compared.", "properties": {"density": {"bar": "met", "least_change_taken_as_resolved": "10%"}, "Young's modulus": {"bar": "missed, with an error in a change of 20%, against a bar of 13% and 44% for predicting no change", "least_change_taken_as_resolved": "22%"}, "refractive index": {"bar": "missed, with an error in a change of 11%, against a bar of 3.5% and 22% for predicting no change", "least_change_taken_as_resolved": "13%"}, "mean bond length": {"bar": "missed, with an error in a change of 2.7% among films, against a bar of 2% and 22% for predicting no change", "least_change_taken_as_resolved": "4%"}, "mean coordination number": {"bar": "missed, with an error in a change of 13% (15% among films), against a bar of 10% and 69% for predicting no change", "least_change_taken_as_resolved": "17%"}}, "failed": {"Tauc gap, between like materials": "an error in a change of 29%, against a bar of 9% and 24% for predicting no change"}}, "atoms_in_the_cell": {"Ge": 20, "Sb": 10, "Te": 68}, "density_g_per_cm3": 5.531, "youngs_modulus_gpa": 22.065, "mean_coordination": 2.612, "mean_bond_length_angstrom": 2.759, "formation_energy_ev_per_atom": 0.048, "bulk_modulus_gpa": 16.165, "shear_modulus_gpa": 8.67, "failures": [], "structure_from_the_learned_potential": {"cubic_cell_side_angstrom": 14.841, "positions_angstrom": {"Ge": [[2.553, 10.792, 10.901], [7.582, 1.117, 1.975], [5.086, 4.045, 1.115], [14.67, 8.077, 2.139], [1.79, 1.835, 11.5], [3.108, 6.745, 3.541], [5.084, 11.302, 10.386], [11.261, 7.533, 8.762], [0.948, 3.158, 7.743], [2.744, 2.72, 14.819], [4.693, 9.848, 5.204], [14.299, 10.212, 13.175], [10.094, 14.634, 8.383], [5.561, 10.248, 13.713], [5.13, 3.456, 11.626], [6.365, 3.041, 9.54], [12.748, 13.068, 6.549], [8.49, 5.384, 8.667], [0.48, 6.358, 6.455], [6.825, 12.928, 6.739]], "Sb": [[13.401, 10.056, 4.357], [14.13, 10.323, 8.789], [11.047, 9.519, 0.796], [8.012, 14.517, 10.093], [1.61, 2.36, 3.983], [8.606, 2.203, 6.252], [8.72, 12.279, 0.651], [14.407, 6.645, 10.522], [6.27, 4.688, 3.541], [7.962, 9.163, 7.252]], "Te": [[11.064, 3.931, 14.595], [14.741, 14.622, 3.661], [6.432, 13.708, 1.462], [12.048, 13.062, 9.056], [10.173, 0.751, 2.145], [3.039, 11.776, 3.185], [12.946, 11.863, 2.038], [11.099, 11.412, 5.332], [1.907, 8.855, 12.693], [0.485, 3.833, 1.555], [13.641, 1.427, 1.72], [14.655, 1.795, 9.725], [6.436, 1.883, 4.25], [12.93, 0.774, 5.766], [1.888, 5.47, 8.544], [3.612, 1.124, 2.144], [8.855, 3.413, 10.375], [10.523, 6.08, 12.924], [13.051, 6.063, 2.959], [10.458, 2.926, 3.905], [6.848, 5.234, 12.486], [11.262, 2.078, 7.977], [0.478, 11.206, 0.772], [12.557, 8.947, 10.897], [2.75, 1.544, 6.734], [8.55, 12.061, 12.678], [5.224, 8.785, 7.681], [7.881, 11.872, 9.091], [9.238, 14.253, 5.86], [8.665, 7.613, 9.927], [1.645, 14.147, 8.508], [7.27, 2.912, 0.099], [13.33, 8.067, 6.849], [2.2, 13.688, 1.069], [7.027, 10.05, 1.068], [10.182, 5.643, 6.634], [9.001, 7.674, 14.544], [11.898, 13.96, 14.164], [7.233, 10.932, 4.902], [1.906, 6.52, 1.21], [12.598, 2.862, 12.561], [6.335, 0.853, 8.074], [6.102, 4.918, 7.774], [3.789, 12.411, 7.397], [3.498, 4.527, 4.843], [8.105, 7.0, 5.394], [10.813, 0.664, 12.133], [1.756, 8.276, 5.117], [3.313, 9.735, 0.118], [2.64, 4.321, 11.944], [5.389, 7.925, 3.303], [13.251, 8.039, 14.578], [5.682, 8.918, 11.498], [0.212, 12.011, 6.051], [9.17, 4.944, 2.526], [5.22, 1.287, 13.062], [14.218, 3.983, 5.759], [1.851, 9.165, 8.932], [11.478, 11.573, 12.838], [0.858, 0.899, 13.723], [0.395, 12.401, 10.786], [5.51, 12.661, 12.747], [11.207, 8.144, 3.363], [5.168, 6.253, 14.463], [14.597, 5.245, 12.953], [4.104, 13.651, 4.919], [12.259, 5.159, 9.486], [3.736, 0.323, 10.702]]}}, "structure_relaxed_by_dft": {"cubic_cell_side_angstrom": 15.047, "positions_angstrom": {"Ge": [[2.604, 10.99, 10.946], [7.846, 1.0, 1.836], [5.473, 3.982, 1.077], [14.99, 8.11, 2.2], [1.761, 2.063, 11.6], [3.211, 6.8, 3.471], [5.197, 11.311, 10.254], [11.259, 7.846, 8.917], [0.954, 3.424, 7.813], [2.586, 2.833, 15.005], [4.929, 10.05, 5.061], [14.416, 10.318, 13.459], [10.272, 14.871, 8.549], [5.39, 10.43, 13.66], [5.191, 3.516, 11.77], [6.362, 3.075, 9.608], [12.99, 13.286, 6.669], [8.624, 5.469, 8.773], [0.546, 6.596, 6.536], [7.073, 13.069, 6.679]], "Sb": [[13.651, 10.122, 4.689], [14.351, 10.639, 8.963], [11.497, 9.751, 1.004], [8.12, 14.557, 10.193], [1.676, 2.478, 4.007], [8.808, 2.178, 6.32], [8.709, 12.18, 0.555], [14.506, 6.807, 10.765], [6.654, 4.524, 3.532], [8.078, 9.239, 7.252]], "Te": [[11.368, 3.871, 0.095], [14.9, 14.763, 3.653], [6.592, 13.825, 1.326], [12.358, 13.457, 9.216], [10.381, 0.523, 2.331], [3.097, 12.076, 3.275], [13.062, 11.935, 2.069], [11.342, 11.458, 5.636], [1.803, 9.04, 12.728], [0.433, 3.811, 1.64], [13.886, 1.415, 1.659], [14.808, 2.184, 9.825], [6.688, 1.732, 4.118], [13.175, 0.692, 5.727], [1.942, 5.706, 8.595], [3.562, 1.218, 2.062], [8.828, 3.515, 10.566], [10.372, 6.048, 13.715], [13.274, 6.134, 3.094], [10.77, 2.794, 4.015], [7.175, 5.089, 12.555], [11.197, 2.209, 8.168], [0.502, 11.285, 0.881], [12.78, 9.197, 11.086], [2.839, 1.791, 6.932], [8.673, 12.065, 12.757], [5.301, 9.067, 7.605], [8.029, 11.967, 9.089], [9.483, 14.422, 5.99], [8.66, 7.727, 10.037], [1.57, 14.712, 8.485], [7.626, 2.79, 15.01], [13.573, 8.226, 7.038], [2.067, 13.939, 1.276], [6.672, 10.221, 0.879], [10.401, 5.821, 6.819], [8.616, 7.431, 0.209], [11.665, 14.055, 14.685], [7.517, 11.037, 4.86], [1.965, 6.563, 1.156], [12.342, 2.75, 12.787], [6.51, 0.836, 8.205], [6.304, 4.91, 7.708], [3.631, 12.891, 7.633], [3.61, 4.529, 4.707], [8.16, 6.95, 5.529], [10.487, 0.664, 12.729], [1.87, 8.356, 5.071], [3.217, 9.879, 14.988], [2.762, 4.512, 11.97], [5.593, 7.872, 3.457], [13.491, 8.086, 14.866], [5.57, 8.943, 11.563], [0.229, 12.173, 6.198], [9.469, 4.846, 2.685], [5.252, 1.278, 13.072], [14.507, 4.286, 5.749], [1.772, 9.31, 9.025], [11.614, 11.714, 13.151], [0.78, 1.157, 13.821], [0.51, 12.664, 10.807], [5.657, 12.78, 12.641], [11.454, 8.221, 3.532], [5.87, 6.357, 14.915], [14.667, 5.325, 13.092], [4.287, 13.781, 5.082], [12.253, 5.456, 9.69], [3.686, 0.491, 10.805]]}}, "run_times": ["melt and quench on a learned NEP in LAMMPS, and an anneal on PET-MAD-S 1.6, 6 runs (98 to 102 atoms): 685 to 958 s each on 4 vCPUs (AMD EPYC, Intel Xeon).", "r²SCAN+rVV10 relaxation in VASP, 6 runs (98 to 102 atoms): 1,053 to 2,150 s each on 16 vCPUs (AMD EPYC, Intel Xeon).", "r²SCAN response to a field in VASP, with no result, 3 runs: 91 to 5,449 s each on 16 vCPUs (AMD EPYC, Intel Xeon).", "r²SCAN+rVV10 elastic constants in VASP, 6 runs (98 to 102 atoms): 870 to 1,681 s each on 16 vCPUs (AMD EPYC, Intel Xeon).", "HSE06 levels in VASP, 4 runs (98 to 102 atoms): 227 to 277 s each on 16 vCPUs (AMD EPYC, Intel Xeon).", "r²SCAN optical spectrum in VASP, 4 runs (98 to 102 atoms): 675 to 1,144 s each on 16 vCPUs (AMD EPYC, Intel Xeon).", "r²SCAN response to a field in VASP (102 atoms): 3,521 s on 16 vCPUs (AMD EPYC).", "r²SCAN+rVV10 force constants in VASP (102 atoms): 521 s on 16 vCPUs (Intel Xeon)."]}